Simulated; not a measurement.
{"formula": "Zr6MnFe", "space_group": "Amm2", "property": "magnetic ground state among collinear orders", "method": {"name": "r²SCAN", "program": "dft", "known_error": "On metals of V to Ni other than oxides and halides in our tests, it told rightly whether a magnet has a net moment or is an antiferromagnet in 82 of 96, made strong magnets' net moments 14% too large on average, and gave moments to 13 of 22 that have no magnetic order. Its competing phases and elements may have used any of our builds. Put on one zero, their energies agreed within 0.13 meV per atom in nine of ten, but about one magnetic run in fifty ended in another state."}, "notes": ["The moments are spins alone, and a site's is that within a sphere whose radius is about 0.4 of its atom's shortest bond.", "A label such as Zr1 counts that element's sites, in the structure's order.", "Moments that are too large can reverse the polarisation's sign, as they do in iron.", "r²SCAN puts the magnetic metals Cr, Fe and Co too low in energy beside many of their compounds, so one that has been made can seem unstable, most of all where that element is among its competing phases.", "In our tests r²SCAN made most magnetic metals' net moments too large, a few by over half. A weak moment can be several times too large, and even a large one may not be real."], "caution": "Some of these results are doubtful; see the notes after them.", "structure": {"cell": {"a": 9.088, "b": 3.274, "c": 11.122}, "sites": [["Zr", "2a", 0, 0, 0], ["Zr", "2b", 0.5, 0, 0.1209], ["Zr", "4c", 0.2088, 0, 0.6853], ["Zr", "4c", 0.3079, 0, 0.4139], ["Mn", "2a", 0, 0, 0.2923], ["Fe", "2b", 0.5, 0, 0.8175]], "relaxed_in": "r²SCAN", "starting_structure": "a calculated one from the Open Quantum Materials Database"}, "values": {"magnetic_order": "ferromagnetic", "kind_of_order_is_decided_in_this_method": false, "net_moment_μB_per_formula_unit": 3.38, "magnetisation_T": 0.24, "site_moments_μB": {"Zr1": -0.16, "Zr2": -0.06, "Zr3": -0.13, "Zr4": -0.2, "Mn": 3.41, "Fe": 1.77}, "spin_polarisation_at_fermi_level_percent": -10, "list_of_orders": [{"order": "parallel spins", "energy_meV_per_magnetic_atom": 0}, {"order": "spins opposed in none of the Mn–Mn pairs at 3.27 Å, none of the Fe–Mn pairs at 4.84 Å and half of the Mn–Mn pairs at 5.80 Å", "energy_meV_per_magnetic_atom": 10.1}, {"order": "spins opposed in none of the Mn–Mn pairs at 3.27 Å, all of the Fe–Mn pairs at 4.84 Å and all of the Mn–Mn pairs at 5.80 Å", "energy_meV_per_magnetic_atom": 11.5}, {"order": "Fe opposed to Mn (spins opposed in none of the Mn–Mn pairs at 3.27 Å, all of the Fe–Mn pairs at 4.84 Å and none of the Mn–Mn pairs at 5.80 Å)", "energy_meV_per_magnetic_atom": 37}, {"order": "spins opposed in all of the Mn–Mn pairs at 3.27 Å, half of the Fe–Mn pairs at 4.84 Å and half of the Mn–Mn pairs at 5.80 Å", "energy_meV_per_magnetic_atom": 77}]}, "ground_state": {"method": "r²SCAN", "program": "dft", "energy_above_hull_meV_per_atom": 89}, "notes_on_the_results": {"notes": ["By their coarse meshes of k-points, the list's energies can be several meV off.", "The polarisation is averaged over about 0.1 eV, and is negative since it favours the minority spin.", "The magnetic order is undecided, since the lowest states are too close to rank with confidence. One of them has opposed spins and no net moment, and the values are for another.", "This is the lowest state found from 18 collinear starts. The list's distances and energies, per Mn or Fe atom, are from rougher runs with fewer k-points, on the structure relaxed from parallel spins. With the two compared states relaxed and with the full k-points, the best other state (spins opposed in none of the Mn–Mn pairs at 3.27 Å, all of Fe–Mn at 4.84 Å and all of Mn–Mn at 5.80 Å) lies 0.8 meV per Mn or Fe atom higher. The list leaves out further states, from +21 up."]}}